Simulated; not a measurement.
{"formula": "Cd8Te7Se", "space_group": "F-43m", "property": "point defect", "of": {"defect": "N on Se's site"}, "method": {"name": "r²SCAN+rVV10 supercell at one k-point, searched from several starting structures in PBEsol, corrected for its size, and set against HSE06's band edges", "program": "VASP 6.6.1, with our DFT code for the band edges and the permittivity, and pydefect 0.10.1 for the correction", "known_error": "Twenty-four acceptors' levels were 0.26 eV from measured ones on average, and mostly too deep; formation energies were 0.5 eV off for Schottky and Frenkel pairs, nearly all in halides, and a like calculation of neutral oxygen vacancies was 0.8 eV off."}, "notes": ["Charges from +3 to −1 were calculated, in a supercell of 64 atoms whose images lie 12.9 Å apart. There, at one mean-value k-point, away from Γ, VASP relaxed 15 defect structures with PBEsol, and then, with r²SCAN+rVV10, the best at each charge that the defect held. A relaxation stops, often at its first step in the second functional, once it is predicted to gain under 4 meV more in the first or 8 meV in the second, and that gain is counted. One that runs out of steps may have up to 50 meV left. The size correction (after Kumagai and Oba) uses a static permittivity of 10.5.", "Only the nearest neighbours are listed, so longer bonds may be left out.", "The remaining notes are on the crystal's structure and ground state.", "Without spin–orbit coupling, a narrow gap in r²SCAN+rVV10 of a compound of Sb, Te, Hg or Tl can be too wide as well as too narrow.", "With spin–orbit coupling a gap in r²SCAN+rVV10 is usually too narrow, so it needn't be nearer the real one than the gap without."], "caution": "Some of these results are doubtful; see the notes after them.", "values": {"stable_charges": null, "transition_levels": null, "formation_energy_with_fermi_level_at_valence_band_top_eV": null, "formation_energy_with_fermi_level_in_mid_gap_eV": null}, "structure": {"cell": {"a": 12.931}, "sites": [["Cd", "16e", 0.1254, 0.1254, 0.1254], ["Cd", "16e", 0.6201, 0.6201, 0.6201], ["Te", "4a", 0, 0, 0], ["Te", "24g", 0.5011, 0.25, 0.25], ["Se", "4b", 0.5, 0.5, 0.5]], "relaxed_in": "r²SCAN+rVV10", "starting_structure": "an ordered model of a disordered alloy, made by putting other elements into a structure from the Materials Project or the Crystallography Open Database and relaxing it with the learned potential PET-OMat"}, "ground_state": {"method": "r²SCAN+rVV10", "program": "our DFT code", "energy_above_hull_meV_per_atom": 7, "magnetic_order": "none"}, "notes_on_the_results": {"notes": ["The band edges are HSE06's, by our DFT code, 1.4 eV apart. Aligned by the mean electrostatic potential, HSE06's valence-band top lies 0.22 eV below r²SCAN+rVV10's, and its conduction-band bottom 0.20 eV above r²SCAN+rVV10's, whose gap is 0.97 eV with the supercell's settings. These values leave out spin–orbit coupling, which narrows the ground state's gap by 0.25 eV. Unless it is said below, a deep level stays put while those edges move, so its depth changes by that edge's shift.", "The defect's levels aren't settled, since at a charge of +3 the whole cell rearranged. Started from the same rearrangement, the perfect supercell gains nothing that matters in PBEsol, so the rearrangement is the defect's own, and reaches too far for this cell.", "The study goes on without counting those runs of the defect, so none of the numbers below is settled. That leaves no calculated state at a charge of +3, though one there may be stable. It may lie far lower, so any formation energy below may be far too high, and any charge beyond those that were calculated is a guess. As the Fermi level rises through the gap, the defect's charge goes from 0 to −1. (0/−1) is shallow: no deeper state of its hole was found, and a hydrogen-like model with a calculated band mass of 0.61 free-electron masses binds it by roughly 0.076 eV.", "At a charge of −1, it has 4 Cd at 2.19 Å, where Se had 4 Cd at 2.69 Å.", "Formation energy, not settled: 2.91 eV with the Fermi level in mid-gap (3.53 eV at the valence-band top and 2.21 eV at the conduction-band bottom), under the conditions of growth that favour the defect most, with chemical potentials, counted from the elements at 0 K, of −1.03 eV for N and −1.45 eV for Se, in equilibrium with elemental Cd, N₂ gas at 1000 K and 1 bar and solid CdTe from the Materials Project. These energies put the crystal 7 meV per atom above its competing phases of other formulas, which is within the functional's error, so it is taken as level with them, which narrows the chemical potentials' range or fixes them.", "At a charge of +3 and +1 at least one starting structure didn't settle, or rearranged the whole cell, and is left out.", "The remaining notes are on the crystal's structure and ground state.", "The ground state's band edges weren't searched for again with spin–orbit coupling, so its gap with that may be too wide."]}, "run_times": {"this_property": ["Our DFT code, r²SCAN single point, 2 runs (16 atoms): 13 s (16 k-points) and 24 s (4×4×4 k-mesh) on 4 vCPUs (AMD EPYC).", "Our DFT code, r²SCAN single point with band energies, 3 runs (16 atoms): from 15 s (16 k-points, bands at 2 k-points) to 37 s (16 k-points, bands at 22 k-points) on 4 vCPUs (AMD EPYC), summing to 67 s.", "Our DFT code, HSE06 single point with band energies (16 atoms, 3×3×3 k-mesh, bands at 1 k-point): 1.8 min on 16 vCPUs (AMD EPYC).", "Our DFT code, r²SCAN DFPT Γ-point phonons, permittivity and Born charges with their ground state (16 atoms, 4×4×4 k-mesh, 6×6×6 k-mesh for the density and further k-points of its own for the field's response): 3.1 min on 16 vCPUs (AMD EPYC).", "pydefect, finite-size charge corrections, 15 runs: 2 to 3 s each on 4 vCPUs (AMD EPYC), summing to 40 s.", "Its runs, timed or not, include those on the perfect crystal, and any on an element, but not those behind its hull of competing phases."]}}